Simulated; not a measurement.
{"formula": "AgCu2F6", "space_group": "C2/m", "property": "altermagnetism and spin splitting", "method": {"name": "r²SCAN+U (U = 3 eV on Cu)", "program": "dft", "known_error": "Its classing of a given order agreed with a second analysis for all 137 antiferromagnets in our tests, so it is as sure as the calculated order and structure."}, "notes": ["The remaining notes are on the crystal's structure and ground state.", "r²SCAN+U can choose the wrong magnetic order, or give one to a crystal that really has none.", "Where Cu is beyond divalent, the gap and the moments can be false: r²SCAN with a U gave both to LaCuO₃, whose films are paramagnetic metals (Wang et al., arXiv:2504.07369, 2025).", "With a U, an order of the d orbitals can distort a crystal far more than it really does."], "caution": "The crystal's structure or ground state is in some doubt; see the notes after the results.", "values": {"is_altermagnet": false, "largest_spin_moment_within_a_sphere_μB": 0.79}, "structure": {"cell": {"a": 5.717, "b": 8.528, "c": 4.704, "beta": 90.84}, "sites": [["Ag", "2a", 0, 0, 0], ["Cu", "4h", 0, 0.3312, 0.5], ["F", "4i", 0.3774, 0, 0.7222], ["F", "8j", 0.1446, 0.1755, 0.2693]], "relaxed_in": "r²SCAN+U (U = 3 eV on Cu)", "starting_structure": "a calculated one from the Alexandria database"}, "ground_state": {"method": "r²SCAN+U", "program": "dft", "energy_above_hull_meV_per_atom": 21, "magnetic_order": "antiferromagnetic"}, "notes_on_the_results": {"notes": ["In the calculated order, spins are parallel out to 2.88 Å, and opposed in all of the Cu–Cu pairs at 3.18 Å and in all of the Ag–Cu pairs at 3.68 Å. The real crystal's pattern can be another.", "It isn't an altermagnet, since a translation takes one spin's atoms to the other's, which makes the two spins' bands the same at every k-point. None of the orders that were searched is one.", "The remaining notes are on the crystal's structure and ground state.", "The crystal's relaxation began in space group P-31m with 9 atoms in the primitive cell, and didn't keep that symmetry.", "The crystal has moments on Ag, which has no U, and in our tests on such compounds the gap in r²SCAN+U was typically a third of HSE06's."]}}